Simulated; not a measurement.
{"formula": "LiSn2As2", "space_group": "R-3m", "property": "sound speeds, the Debye temperature, and rough estimates of the thermal conductivity", "method": {"name": "Christoffel's equation for sound, starting from the crystal as relaxed in r²SCAN+D3", "program": "dft", "run_in": "r²SCAN+D3", "by_quantity": ["Debye temperature, longitudinal speed of sound, transverse speed of sound: r²SCAN+D3, from the elastic constants"], "in_general": "The elastic constants, from strained cells in the ground state's own method, give the speeds and the Debye temperature. Cahill's model gives the conductivity of a glass, and Slack's formula a rough one for the crystal, with no scattering calculated and the anharmonicity guessed from Poisson's ratio. In our test on 51 measured crystals, with r²SCAN's elastic constants, Slack's was typically off by a factor of 2.6, either way. The ground state's own program gives the stresses. Our own scripts fit the elastic constants to them, and apply the published formulas.", "caveats": ["The real crystal has Sn in place of some of this Li. This is the ideal LiSn₂As₂."]}, "structure": {"cell": {"a": 3.978, "c": 25.234}, "sites": [["Li", "3a", 0, 0, 0], ["Sn", "6c", 0, 0, 0.2144], ["As", "6c", 0, 0, 0.3973]], "relaxed_in": "r²SCAN+D3", "starting_structure": "a calculated one, made by putting other elements into a structure from the Materials Project or the Crystallography Open Database and relaxing it with the learned potential PET-OMat"}, "values": {"longitudinal_sound_speed_of_a_polycrystal_in_km/s": 3.46, "shear_sound_speed_of_a_polycrystal_in_km/s": 1.83, "Debye_mean_of_the_sound_speeds_in_km/s": 1.96, "highest_sound_speed_in_any_direction_in_km/s": 4.23, "lowest_sound_speed_in_any_direction_in_km/s": 1.28, "acoustic_impedance_of_a_polycrystal_in_MRayl": 19.6, "Debye_temperature_from_the_elastic_constants_in_K": 205, "least_lattice_thermal_conductivity_at_300_K_by_Cahill's_model_in_W/(m_K)": 0.47, "lattice_thermal_conductivity_at_300_K_by_Slack's_formula_in_W/(m_K)": null}, "notes_on_the_results": {"notes": ["Sound, from the elastic constants by the DFT code's r²SCAN+D3: in a polycrystal 3.46 km/s lengthwise and 1.83 in shear, from a bulk modulus of 42.4 GPa, a shear modulus of 19.1 GPa and a density of 5.68 g/cm³. Its acoustic impedance is 19.6 MRayl.", "The three waves' speeds in km/s are 4.18, 2.45 and 1.28 along a; 2.99, 1.47 and 1.47 along c. Over all directions they range from 1.28 to 4.23.", "Debye temperature: 205 K, from a mean speed of 1.96 km/s, which is over the single crystal's directions and weights the slowest waves most.", "Cahill's model gives 0.47 W/(m K) at 300 K for the conductivity that its lattice would have as a glass, which is roughly the least that it could have.", "In r²SCAN+D3 it is a metal, whose electrons carry and scatter heat, so Slack's estimate is left out."]}, "run_times": {"this_calculation": ["r²SCAN+D3 relaxation in a fixed cell for the elastic constants, 4 runs (5 atoms, 17×17×17 k-mesh): from 1.9 min to 3.2 min (both of those: 5 steps) on 16 vCPUs, summing to 11 min."]}}